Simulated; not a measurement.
{"fragment": "WO2F2", "formula": "WO2F2", "face": "W(110)", "about": "Part of a network of reactions for the thermal atomic layer deposition of W on itself. The slab was cut from the crystal at rev-vdW-DF2's lattice (a = 3.172 Å), and is 6.7 Å thick, with its lowest 50% of atoms held. In rev-vdW-DF2's tests of this slab with Cl, CO and an adatom, a finer k-mesh than the energies' moved an energy of adsorption by up to 0.04 eV (2.1%), a wider cell (where the site was the same) by 0.010 eV (0.5%), and more held layers by 0.02 eV (0.8%), where the percentages are of those energies' mean size.", "method": "Plane-wave PAW DFT. rev-vdW-DF2 made the structures and vibrations, from starts that learned potentials proposed, and r²SCAN+rVV10, optB88-vdW and RPBE are single points on those structures. optB88-vdW is close kin to rev-vdW-DF2, so their agreement shows little, and RPBE has no dispersion, so it binds large fragments too weakly. A star marks what is adsorbed. Each fragment is alone in its cell on a clean face, where a film that grows is crowded and rough. Energies are electronic, with no zero-point energy unless they say so. The slab is W64, with its lowest 32 atoms held, in a cell of 1.14 nm² by 22.5 Å, with a dipole correction. Its k-mesh is 3×3 for structures and 3×3 for energies, which are extrapolated from a Gaussian smearing of 0.2 eV. Each energy had a search for lower electronic states. rev-vdW-DF2's also tested for a magnet, and the other methods have spin only where it found one. Free molecules and solids were relaxed in rev-vdW-DF2 too, in cells and meshes of their own, and each method has one cutoff for them and the slab. Atoms count as bonded within 1.22 times the sum of their covalent radii plus 0.1 Å, and hollows of different stacking aren't told apart. Wavenumbers are with the slab held still, so by the reduced mass the stretch of a bond to one of its atoms is too low, by up to about half where that atom is much the lighter.", "search": "The learned potential PET-MAD relaxed 112 starts, which were made by docking it at random sites. It then tried 96 changes to the lowest. Another learned potential relaxed 144 more starts. DFT relaxed 5 of the proposed structures.", "known_errors": ["Against 9 binding energies of H, O and small molecules on Ru, Rh and Ir, derived from measurements, the mean absolute error was 0.33 eV (29% of the mean size) in rev-vdW-DF2, 0.49 (43%) in r²SCAN+rVV10, 0.33 (29%) in optB88-vdW and 0.29 (25%) in RPBE. In rev-vdW-DF2, all of them were too strong. RPBE's error is mostly that of NH₃ and two alkanes, which it binds too weakly or not at all. In rev-vdW-DF2, 7 differences between them of over 0.2 eV (0.61 on average) were 25% off, and 100% had the right sign. So rev-vdW-DF2 missed our pass mark (0.2 eV and 25%, with differences under 50% off and 85% right in sign). Trends between faces are barely tested. No measured case had a halogen, a precursor or a large ligand, or was on Mo or a compound.", "In all 26 whole reactions that were checked against tabulated enthalpies (of metal halides, carbonyls and RuO₄), all four methods put the way from the gaseous precursor to the film too far uphill, by a mean 1.6 to 1.9 eV a molecule (47% to 57% of the mean size). Their spread doesn't show this error, and how it's shared among the steps is unknown.", "A random 75 early fragments were searched again, about three times as hard and from another seed. In rev-vdW-DF2 that found a state over 0.1 eV lower (3% of a mean formation energy) in 6 of them, by at most 0.8 eV. The larger ones among them had had about 50 to 65 starts on PET-MAD, where later ones have 112."], "first_starts_that_became_something_else_on_PET-MAD": {"WO2F* + F*": 16, "WOF2* + O*": 5, "WO2* + 2 F*": 2}, "adsorption_energy_eV": {"reaction": "WO2F2(g) → WO2F2*", "rev-vdW-DF2": -3.74, "r²SCAN+rVV10": -4.34, "optB88-vdW": -3.7, "RPBE": -2.24, "range": "2.10 eV, 60% of their mean size (0.64 eV without RPBE)", "signs": "agree"}, "formation_energy_eV": {"reaction": "W(solid) + 2 HF(g) + 2 H2O(g) → WO2F2* + 3 H2(g)", "rev-vdW-DF2": -4.51, "r²SCAN+rVV10": -4.89, "optB88-vdW": -4.85, "RPBE": -3.26, "range": "1.63 eV, 37% of their mean size (0.38 eV without RPBE)", "signs": "agree"}, "desorption": {"about": "Whole, by detailed balance with an ideal gas, assuming that every collision sticks with no barrier, on 15 sites a nm². It may react sooner. The adsorbate's atoms vibrate harmonically on a rigid slab, with imaginary modes and those under 50 cm⁻¹ raised to that, which understates the entropy of what is loosely bound.", "°C": [200, 300, 400], "rev-vdW-DF2_zero_point_change_on_adsorbing_eV": -0.01, "free_energy_of_adsorption_at_10_Pa_eV": {"rev-vdW-DF2": [-2.36, -2.08, -1.81], "r²SCAN+rVV10": [-2.97, -2.69, -2.41], "optB88-vdW": [-2.32, -2.04, -1.77], "RPBE": [-0.86, -0.58, -0.31]}, "log10_rate_constant_per_s": {"rev-vdW-DF2": [-21.5, -14.7, -9.9], "r²SCAN+rVV10": [-27.9, -20.0, -14.4], "optB88-vdW": [-21.0, -14.3, -9.6], "RPBE": [-5.5, -1.5, 1.3], "range": [22.4, 18.5, 15.7], "range_without_RPBE": [6.9, 5.7, 4.8]}}, "in_rev-vdW-DF2": {"bonded": "W to 4 W; O to 3 W (×2)", "bonds_to_the_slab_Å": {"W1–W(s)": [2.6, 2.68, 3.08, 3.08], "O4–W(s)": [2.12, 2.17, 2.29], "O5–W(s)": [2.12, 2.17, 2.29]}, "own_bonds_Å": {"W1–F2": 1.88, "W1–F3": 1.88, "W1–O4": 2.08, "W1–O5": 2.08}, "bader_charge_e": -1.87, "bader_charges_e": {"W1": 1.67, "F2": -0.63, "F3": -0.62, "O4": -1.14, "O5": -1.15}, "work_function_eV": {"clean": 5.02, "with_it": 5.47}, "d_band_centre_of_the_bonded_atoms_when_clean_eV": 0.0, "largest_move_of_a_slab_atom_Å": 0.12, "wavenumbers_cm-1": "65 77 116 127 154 185 235 310 314 358 374 488 495 612 634", "poses_and_their_eV_above_it_on_the_structures_mesh": [["W to 4 W; O to 3 W (×2)", 0.0], ["W to 4 W; O to 2 W (×2)", 0.03], ["W to 4 W; O to 3 W (×2)", 0.26], ["W to 4 W; F to 1 W; O to 2 W; O to 1 W", 0.5]], "structure_Å": "W1 0.00 0.00 2.10; F2 -0.71 1.28 3.28; F3 1.44 -0.25 3.28; O4 -1.95 -0.26 1.43; O5 0.41 -1.93 1.43; W(s) -0.87 -1.23 -0.12; W(s) -1.82 1.42 0.07; W(s) 1.95 -1.24 0.07; W(s) 0.95 1.34 0.08; W(s) -3.57 -1.16 0.07; W(s) 0.10 -3.75 0.08"}, "run_times": ["a search for a fragment's poses with the learned potential PET-MAD (69 atoms): 467 s on 16 vCPUs (AMD EPYC).", "relaxations with a learned potential, and not DFT (69 atoms): 8 s on one shared H100.", "rev-vdW-DF2 relaxation of a slab, 6 runs (64 to 69 atoms): 78 to 935 s each on 16 vCPUs (AMD EPYC, Intel Xeon).", "rev-vdW-DF2 single point on a slab, with a search for lower electronic states, 4 runs (64 to 69 atoms): 35 to 579 s each on 16 vCPUs (AMD EPYC, Intel Xeon).", "r²SCAN+rVV10 single point on a slab, with a search for lower electronic states, 2 runs (64 to 69 atoms): 196 to 588 s each on 16 vCPUs (Intel Xeon).", "optB88-vdW single point on a slab, with a search for lower electronic states, 2 runs (64 to 69 atoms): 50 to 75 s each on 16 vCPUs (AMD EPYC).", "RPBE single point on a slab, with a search for lower electronic states, 2 runs (64 to 69 atoms): 36 to 49 s each on 16 vCPUs (AMD EPYC).", "rev-vdW-DF2 force constants of an adsorbate by finite differences in the DFT code (69 atoms): 660 s on 16 vCPUs (AMD EPYC)."]}